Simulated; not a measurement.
{"formula": "Mg2Si", "space_group": "Fm-3m", "property": "the electronic and static permittivities, Born charges and optical vibrations at Γ", "method": {"name": "the dielectric response, starting from the crystal as relaxed in HSE06", "program": "our DFT code", "run_in": "HSE06", "as_run": ["Our DFT code calculated the response to a field and the vibrations at Γ by perturbation theory in HSE06, for the relaxed crystal."], "by_quantity": ["birefringence: HSE06, of the electrons alone, at long wavelengths; in size", "refractive index: HSE06, of the electrons alone, at long wavelengths"], "in_general": "Perturbation theory gives the electronic permittivity and, except in most magnets, the Born charges. Where it can't take the ground state's functional, another stands in. Harmonic vibrations give the ions' part. Against measurements, r²SCAN's electronic permittivity was typically 5% off (HSE06's 2%), at worst 31% high or 66% low, and the top frequency 3%. Across 120 crystals, r²SCAN's static permittivity was typically 4% off below 20, and 21% above. Our DFT code gives the electrons' response and force constants. A repeat uses VASP. Our own scripts take slopes where runs give only forces or Berry phases, impose symmetry and sum rules, find the modes, and apply Gonze and Lee's formulas."}, "notes": ["Our DFT code calculated the response to a field and the vibrations at Γ by perturbation theory in HSE06, for the relaxed crystal."], "structure": {"cell": {"a": 6.338}, "sites": [["Mg", "8c", 0.25, 0.25, 0.25], ["Si", "4a", 0, 0, 0]], "relaxed_in": "HSE06", "starting_structure": "a measured one from the Crystallography Open Database"}, "values": {"electronic_permittivity": 12.88, "static_permittivity": 20.4, "refractive_index": 3.589, "birefringence": 0, "lowest_optical_vibration_at_Γ_in_cm⁻¹": 264, "highest_vibration_at_Γ_without_the_longitudinal_shift_in_cm⁻¹": 282, "highest_vibration_at_Γ_with_the_longitudinal_shift_in_cm⁻¹": 354}, "notes_on_the_results": {"notes": ["Electronic permittivity ε∞, with the ions held: 12.88. Well below the gap and above the vibrations, the mean gives a refractive index of 3.589.", "Born charges in e, as means over directions: Mg +1.85, Si −3.70.", "Static permittivity, with the ions free and the cell held: 20.4. The ions' part comes from the vibration at 282 cm⁻¹, whose kinetic energy is 63% Si and 37% Mg.", "Optical vibrations at Γ, without the longitudinal shift, in cm⁻¹: 264 (×3), 282* (×3). Those marked * are infrared-active. The lowest one's kinetic energy is 100% Mg, and the highest one's 63% Si and 37% Mg. With the field that a long polar wave brings, the highest frequency in any direction is 354 cm⁻¹."]}, "run_times": {"this_calculation": ["Our DFT code, HSE06 DFPT Γ-point phonons with their ground state (3 atoms, 6×6×6 k-mesh): 28 s on 16 vCPUs (Intel Xeon).", "Our DFT code, HSE06 single point (3 atoms, 4×4×4 k-mesh): 3 s on 16 vCPUs (Intel Xeon).", "Our DFT code, HSE06 DFPT permittivity and Born charges with their ground state (3 atoms, 4×4×4 k-mesh, 8×8×8 k-mesh for the field's response in a reduced basis, 3×3×3 k-mesh for the exact exchange in that response): 30 s on 16 vCPUs (Intel Xeon).", "Together these used 16 vCPU-minutes."]}}